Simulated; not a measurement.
{"formula": "TiSnSe", "space_group": "P4/nmm", "property": "magnetic moments under pressure", "method": {"name": "r²SCAN, from cells of slightly less and more volume with the shape and atoms relaxed, at 0 K", "program": "dft", "known_error": "In our tests of r²SCAN on three strongly magnetic metals, the net moment's fall with pressure was within 12% of the measured one in two of them, but three times too small in YFe₂, and in 29 crystals whose d ln m/d ln V was 1 or more, another meta-GGA found no magnetic order in half, and typically differed by a factor of two in the rest."}, "notes": ["The values leave out spin–orbit coupling."], "caution": "The crystal's structure or ground state is in some doubt; see the notes after the results.", "structure": {"origin_choice": 2, "cell": {"a": 3.899, "c": 8.027}, "sites": [["Ti", "2c", 0.25, 0.25, 0.2829], ["Sn", "2a", 0.75, 0.25, 0], ["Se", "2c", 0.25, 0.25, 0.6182]], "relaxed_in": "r²SCAN", "starting_structure": "a guess, made by putting other elements into a known structure and scaling its cell"}, "values": {"log_moment_slope_with_log_volume": 11.8, "hydrostatic_bulk_modulus_GPa": 92.3}, "ground_state": {"method": "r²SCAN", "program": "dft", "energy_above_hull_meV_per_atom": 287, "magnetic_order": "ferromagnetic", "kind_of_order_is_decided_in_this_method": false}, "notes_on_the_results": {"notes": ["With 2% less and more volume (steps of 0.02 in ln V), and the shape and atoms relaxed, in the same magnetic order, the pressure changes by +1.93 and −1.77 GPa, which is a bulk modulus of 92.3 GPa. Each 1% of volume changes a by 0.33% and c by 0.34%.", "The integral of the spin density's size, which is 0.12 μB per atom, changes by −28.76% when squeezed and by +18.55% when stretched, so d ln m/d ln V is 11.83. The net moment changes by −0.052 and +0.030 μB per formula unit.", "The remaining notes are on the crystal's structure and ground state.", "The magnetic order is undecided, since the lowest states are too close to rank with confidence. DFT often gives a metal weak moments that the real one lacks, so this one's may not be real."]}, "run_times": {"this_property": ["r²SCAN relaxation in a fixed cell, 7 runs (6 atoms, 726 k-points, spin-polarised): from 11 s to 18 s (both of those: 2 steps) on 16 vCPUs, summing to 1.7 min."]}}